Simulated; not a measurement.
{"formula": "Li3SbO4", "space_group": "P2/c", "property": "point defect", "of": {"defect": "interstitial Li"}, "method": {"name": "r²SCAN supercell at one k-point, searched from several starting structures in PBEsol, corrected for its size, and set against HSE06's band edges", "program": "VASP 6.6.1, with our DFT code for the band edges and the permittivity, and pydefect 0.10.1 for the correction"}, "notes": ["Charges from +1 to −1 were calculated, in a supercell of 96 atoms whose images lie 9.9 Å apart. There, at one mean-value k-point, away from Γ, VASP relaxed seven defect structures with PBEsol, and then, with r²SCAN, the best at each charge that the defect held. A relaxation stops, often at its first step in the second functional, once it is predicted to gain under 4 meV more in the first or 8 meV in the second, and that gain is counted. One that runs out of steps may have up to 50 meV left. The size correction (after Kumagai and Oba) uses a static permittivity of 11.6 to 14.1 by axis.", "Only its likeliest places were calculated, so a lower one may have been missed. Only the nearest neighbours are listed, so longer bonds may be left out. HSE06 often makes so wide a gap too narrow, by a few tenths of an eV or, in the widest, by over 2 eV, so levels may lie further from one edge or both than is given, and one just inside the true gap may be missed. The edges' error also passes into the formation energies of charged states, and of those with a shallow or localised carrier.", "The remaining notes are on the crystal's structure and ground state.", "The gap in r²SCAN is typically 20 to 30% too narrow, by our tests."], "caution": "Some of these results are doubtful; see the notes after them.", "structure": {"cell": {"a": 5.113, "b": 6.079, "c": 5.113, "beta": 108.54}, "sites": [["Li", "2e", 0, 0.0709, 0.25], ["Li", "2e", 0, 0.6469, 0.25], ["Li", "2f", 0.5, 0.8891, 0.25], ["Sb", "2f", 0.5, 0.3555, 0.25], ["O", "4g", 0.255, 0.1386, 0.0227], ["O", "4g", 0.2762, 0.3977, 0.5061]], "relaxed_in": "r²SCAN", "starting_structure": "a measured one from the Crystallography Open Database"}, "values": {"host_band_gap_eV": 5.15, "stable_charges": null, "transition_levels": [{"charges": "+1/0", "above_valence_band_eV": null, "below_conduction_band_eV": null}], "formation_energy_with_fermi_level_at_valence_band_top_eV": {"+1": -2.51, "0": null}, "formation_energy_with_fermi_level_in_mid_gap_eV": 0.06, "growth_for_these_energies": {"favours_the_defect": "most", "chemical_potentials_from_elements_at_0_K_eV": {"Li": -1.76}, "in_equilibrium_with": ["elemental Sb", "solid Li₅SbO₅ from the Materials Project"]}, "opposite_growth": {"chemical_potentials_from_elements_at_0_K_eV": {"Li": -2.9}, "in_equilibrium_with": ["O₂ gas at 1000 K and 1 bar", "solid LiSbO₃ from the Materials Project"], "adds_to_formation_energy_eV": 1.15}, "unpaired_electrons": {"+1": 0, "0": 1}}, "ground_state": {"method": "r²SCAN", "program": "our DFT code", "energy_above_hull_meV_per_atom": 0, "magnetic_order": "none"}, "notes_on_the_results": {"notes": ["Aligned by the mean electrostatic potential, HSE06's valence-band top lies 0.82 eV below r²SCAN's, and its conduction-band bottom 0.29 eV above r²SCAN's, whose gap is 4.03 eV with the supercell's settings. These values leave out spin–orbit coupling, which hardly changes the ground state's gap. Unless it is said below, a deep level stays put while those edges move, so its depth changes by that edge's shift.", "At a charge of +1, it has 4 O at 1.86 to 1.92 Å and 3 Li at 2.14 to 2.25 Å. At a charge of −1, it has 4 O at 1.81 to 1.92 Å and 2 Li at 2.15 to 2.18 Å. At a charge of 0 the defect has the localised electron. 32% of its orbital is on one Sb, with 60% in all on six O nearby. The Sb's 6 bonds to O, of 1.93 to 2.05 Å, lengthen by between 0.05 and 0.25 Å.", "From its element at 0 K, whatever else that would form, it costs 1.76 eV less.", "The following capture's numbers are only for information, and aren't settled, since the energy of one of its two charges isn't. At a charge of 0 the defect can capture a hole from the valence-band top, which frees 4.32 eV. The atoms then move, by 1.8 amu^½ Å in mass-weighted distance, and give 1.68 eV to phonons, so the emission peaks at 2.64 eV. Of that relaxation, 0.43 eV is the correction for the cell's size, mostly for the ions' polarisation beyond it. The motion and its forces are only those within the cell. By the forces that set off that motion, the phonons' mean energy is 66 meV, and so the Huang–Rhys factor is 25. That makes the band 0.78 eV wide at half its height in the cold, and 0.85 eV at 300 K. The two states' parabolas cross 1.0 eV up, which is the classical barrier to capture without light. Any error in HSE06's gap passes into these energies.", "At a charge of −1 the defect has more electrons than its kind usually holds. The extra electrons may be trapped on the host's atoms beside it, and no run shows whether they would be lower if trapped far away.", "At a charge of 0 the electron is loosely trapped. In our tests such ones came out up to 1.1 eV deeper than in HSE06, so that charge's energy and levels aren't settled. A charge more negative than 0 would be unusual for this defect, and isn't counted. Whether a charge more negative than 0 is stable isn't known, since that turns on an energy that this method can't give.", "These numbers aren't settled, and are only for information. The charges that came out stable are +1, 0 and −1. With the Fermi level at the valence-band top, the formation energy came out at 1.80 eV at a charge of 0 and 6.89 eV at −1. A localised carrier's energy is from an orbital of the distorted cell without it, and moves with its band edge from r²SCAN to HSE06. Counted from the valence-band top, the runs put the level (+1/0) at 4.32 eV and the level (0/−1) at 5.09 eV.", "O₂ is taken as no richer than at 1000 K and 1 bar, and all else is at 0 K. With the Fermi level less than 2.51 eV above the valence-band top its energy is below zero, so it would form until it had pushed the Fermi level back."], "on_the_method": {"known_error": "This sort of defect wasn't checked systematically, but donors' levels deeper than 0.1 eV were 0.4 eV from measured ones on average, and anion vacancies' 0.6 eV; formation energies were 0.5 eV off for Schottky and Frenkel pairs, nearly all in halides, and a like calculation of neutral oxygen vacancies was 0.8 eV off."}}, "run_times": {"this_property": ["Our DFT code, r²SCAN single point (16 atoms, 60 k-points): 8 s on 4 vCPUs (Intel Xeon 6975P-C).", "Our DFT code, HSE06 single point with band energies (16 atoms, 45 k-points, bands at 2 k-points): 59 s on 16 vCPUs (Intel Xeon).", "Our DFT code, r²SCAN single point with band energies (16 atoms, 126 k-points, bands at 4 k-points): 13 s on 4 vCPUs (Intel Xeon 6975P-C).", "Our DFT code, r²SCAN DFPT Γ-point phonons, permittivity and Born charges with their ground state (16 atoms, 60 k-points, further k-points of its own for the field's response): 26 s on 16 vCPUs (AMD EPYC).", "pydefect, finite-size charge corrections, 12 runs: 2 to 6 s each on 4 vCPUs (AMD EPYC), summing to 41 s.", "Its runs, timed or not, include those on the perfect crystal, and any on an element, but not those behind its hull of competing phases."]}}